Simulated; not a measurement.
{"formula": "HfSe2", "space_group": "P-3m1", "property": "point defect", "of": {"defect": "Se vacancy"}, "method": {"name": "r²SCAN+rVV10 supercell at one k-point, searched from several starting structures in PBEsol, corrected for its size, and set against HSE06's band edges, with the energies of the states that are stable or nearly so from a larger supercell of 108 atoms", "program": "VASP 6.6.1, with our DFT code for the band edges and the permittivity, and pydefect 0.10.1 for the correction", "known_error": "Seven anion vacancies' levels were 0.6 eV from measured ones on average; formation energies were 0.5 eV off for Schottky and Frenkel pairs, nearly all in halides, and a like calculation of neutral oxygen vacancies was 0.8 eV off; those tests had no larger supercell."}, "notes": ["Charges from +2 to 0 were calculated, in a supercell of 54 atoms whose images lie 11.3 Å apart. There, at one mean-value k-point, away from Γ, VASP relaxed five defect structures with PBEsol, and then, with r²SCAN+rVV10, the best at each charge that the defect held. A relaxation stops, often at its first step in the second functional, once it is predicted to gain under 4 meV more in the first or 8 meV in the second, and that gain is counted. One that runs out of steps may have up to 50 meV left. The size correction (after Kumagai and Oba) uses a static permittivity of 6 to 44 by axis.", "The remaining notes are on the crystal's structure and ground state.", "With spin–orbit coupling a gap in r²SCAN+rVV10 is usually too narrow, so it needn't be nearer the real one than the gap without."], "caution": "Some of these results are doubtful; see the notes after them.", "values": {"host_band_gap_eV": 1.16, "stable_charges": [2, 1, 0], "further_charges_may_be_stable": true, "transition_levels": [{"charges": "+2/+1", "above_valence_band_eV": 1.11, "below_conduction_band_eV": 0.05, "kind": "shallow donor"}, {"charges": "+1/0", "above_valence_band_eV": 1.14, "below_conduction_band_eV": 0.01, "kind": "shallow donor"}], "formation_energy_with_fermi_level_at_valence_band_top_eV": {"+2": -0.07, "+1": 1.04, "0": 2.18}, "formation_energy_with_fermi_level_in_mid_gap_eV": 1.09, "growth_for_these_energies": {"favours_the_defect": "most", "chemical_potentials_from_elements_at_0_K_eV": {"Se": -1.89}, "in_equilibrium_with": ["solid HfSe (structure by analogy)"]}, "opposite_growth": {"chemical_potentials_from_elements_at_0_K_eV": {"Se": -0.06}, "in_equilibrium_with": ["solid HfSe₃ from the Materials Project"], "adds_to_formation_energy_eV": 1.83}}, "structure": {"cell": {"a": 3.752, "c": 6.207}, "sites": [["Hf", "1a", 0, 0, 0], ["Se", "2d", "1/3", "2/3", 0.2511]], "relaxed_in": "r²SCAN+rVV10", "starting_structure": "a calculated one from the Materials Project"}, "ground_state": {"method": "r²SCAN+rVV10", "program": "our DFT code", "energy_above_hull_meV_per_atom": 0, "magnetic_order": "none"}, "notes_on_the_results": {"notes": ["Aligned by the mean electrostatic potential, HSE06's valence-band top lies 0.17 eV below r²SCAN+rVV10's, and its conduction-band bottom 0.18 eV above r²SCAN+rVV10's, whose gap is 0.81 eV with the supercell's settings. These values leave out spin–orbit coupling, which narrows the ground state's gap by 0.18 eV. Unless it is said below, a deep level stays put while those edges move, so its depth changes by that edge's shift.", "With r²SCAN+rVV10, VASP also relaxed the states that are stable or nearly so in a larger supercell, of 108 atoms whose images lie 14.4 Å apart, and corrected them likewise. That changed their energies by −0.38 eV at +2. The results include those changes, while the structures and any other state's energy are the first cell's. Counting from the valence-band top, the first cell alone gave (+2/+1) shallow, about 0.051 eV from the conduction-band bottom by a hydrogen-like model; (+1/0) shallow, about 0.013 eV from the conduction-band bottom by a hydrogen-like model. A still larger cell might move the formation energy by up to as much again, either way.", "The level (+2/+1) is shallow: no deeper state of its electron was found by a search that began in PBEsol, and a hydrogen-like model with a calculated band mass of 0.5 free-electron masses binds it by roughly 0.051 eV. The level (+1/0) is shallow: no deeper state of its electron was found by a search that began in PBEsol, and a hydrogen-like model with a calculated band mass of 0.5 free-electron masses binds it by roughly 0.013 eV.", "At a charge of +2, its 3 nearest Hf (at first 2.67 Å away) move about 0.3 Å outwards.", "No run was made at a negative charge, since the search stops where PBEsol shows no level of the defect's own for more electrons, so such a state isn't ruled out.", "With the Fermi level less than 0.04 eV above the valence-band top its energy is below zero, so it would form until it had pushed the Fermi level back.", "The remaining notes are on the crystal's structure and ground state.", "At its size, the gap in r²SCAN+rVV10 is typically 20 to 40% too narrow, by our tests, and can be under half the real one."]}, "run_times": {"this_property": ["Our DFT code, r²SCAN single point, 2 runs (3 atoms): 5 s (144 k-points) and 8 s (600 k-points) on 4 vCPUs (AMD EPYC).", "Our DFT code, r²SCAN single point with band energies, 4 runs (3 atoms): from 5 s (320 k-points, bands at 15 k-points) to 7 s (320 k-points, bands at 207 k-points) on 4 vCPUs (AMD EPYC), summing to 23 s.", "Our DFT code, HSE06 single point with band energies (3 atoms, 243 k-points, bands at 4 k-points): 40 s on 16 vCPUs (AMD EPYC).", "Our DFT code, r²SCAN DFPT Γ-point phonons, permittivity and Born charges with their ground state (3 atoms, 243 k-points, 1,125-point k-mesh for the density and further k-points of its own for the field's response): 58 s on 4 vCPUs (AMD EPYC).", "pydefect, finite-size charge corrections, 5 runs: 2 to 3 s each on 4 vCPUs, summing to 13 s.", "Its runs, timed or not, include those on the perfect crystal, and any on an element, but not those behind its hull of competing phases."]}}